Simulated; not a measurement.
{"material": "amorphous In₄₆Ge₂₂Sn₁₉Zn₁₃ oxide", "nominal_atomic_percent": {"Ge": 8.33, "In": 17.42, "O": 62.12, "Sn": 7.2, "Zn": 4.92}, "how_its_cells_were_made": "The learned potential PET-MAD-S 1.6 cooled 6 melts of about 101 atoms (starting temperature 3300 to 4100 K) at 72 to 89 K/ps, with its pressure corrected to DFT's, to 45% of their starting temperature, and then to 300 K in a few ps. VASP, in r²SCAN+rVV10 without spin, then relaxed each glass's atoms and volume at 0 K. Springs kept the hot anions from pairing. So fast a quench leaves more disorder than a real glass has, and the composition may really crystallise or unmix.", "cell": "Number 4 of 6. One cell's values scatter about the glass's.", "atoms_in_the_cell": {"Ge": 9, "In": 16, "O": 61, "Sn": 7, "Zn": 5}, "structure": {"method": "A learned potential's quench, last relaxed in r²SCAN+rVV10 by our DFT code.", "cubic_cell_side_angstrom": 10.801, "positions_angstrom": {"Ge": [[9.21, 1.8, 9.12], [6.58, 3.2, 4.6], [2.06, 9.78, 4.65], [1.37, 3.37, 1.72], [5.23, 7.24, 1.79], [7.5, 8.33, 6.15], [2.83, 4.44, 5.72], [8.46, 5.81, 4.42], [4.58, 0.44, 9.11]], "In": [[8.61, 7.32, 1.33], [8.87, 9.55, 8.65], [4.49, 8.46, 4.28], [8.68, 6.24, 8.86], [1.53, 1.62, 6.53], [9.53, 4.19, 1.55], [1.16, 4.07, 8.89], [6.41, 0.96, 6.81], [6.61, 4.8, 0.39], [7.05, 10.43, 3.49], [3.89, 3.04, 0.02], [0.15, 6.54, 6.53], [1.41, 0.77, 9.89], [5.82, 8.15, 8.81], [1.4, 6.58, 3.15], [9.91, 1.29, 3.96]], "O": [[5.97, 2.87, 10.75], [4.2, 5.34, 6.29], [6.08, 0.69, 1.91], [3.03, 2.98, 2.03], [6.38, 7.15, 6.92], [6.13, 3.24, 6.34], [2.93, 8.38, 5.6], [2.01, 9.57, 9.4], [8.9, 2.73, 10.61], [8.67, 5.57, 0.1], [2.41, 4.99, 4.1], [3.01, 2.68, 5.5], [4.25, 6.63, 3.11], [1.98, 2.11, 8.4], [1.59, 10.38, 6.32], [0.34, 7.46, 4.69], [9.63, 5.13, 5.6], [2.31, 8.55, 3.11], [8.26, 7.55, 4.67], [4.86, 7.65, 0.13], [6.27, 9.15, 5.05], [8.28, 0.32, 10.25], [4.49, 5.08, 0.87], [7.77, 9.23, 1.49], [0.55, 0.1, 0.85], [1.46, 4.79, 6.79], [10.78, 6.01, 8.88], [8.33, 2.82, 4.7], [5.16, 3.25, 3.57], [5.47, 1.73, 8.44], [8.8, 0.86, 2.17], [1.18, 2.92, 0.01], [6.19, 1.22, 4.77], [2.1, 6.87, 0.02], [8.22, 1.77, 7.61], [10.34, 0.45, 8.77], [9.07, 7.88, 7.17], [10.13, 3.23, 8.32], [7.69, 7.9, 9.62], [5.74, 5.61, 9.15], [10.25, 8.57, 2.1], [3.57, 10.62, 4.22], [7.93, 4.76, 7.63], [6.9, 5.08, 4.72], [8.82, 10.33, 4.6], [10.78, 2.77, 2.62], [0.69, 10.54, 3.79], [5.61, 9.99, 9.81], [7.24, 9.76, 7.34], [3.14, 4.42, 9.38], [0.84, 5.09, 1.72], [6.76, 6.42, 1.8], [4.19, 10.41, 7.59], [5.38, 8.9, 2.44], [10.59, 2.22, 5.7], [10.04, 8.68, 10.25], [1.08, 7.97, 7.64], [7.6, 3.58, 1.99], [3.53, 0.99, 10.42], [3.85, 7.56, 8.42], [9.27, 5.86, 2.87]], "Sn": [[0.91, 7.81, 9.63], [5.98, 5.1, 7.13], [9.11, 3.35, 6.55], [7.39, 1.85, 0.96], [2.74, 9.06, 7.52], [9.47, 10.18, 0.92], [3.81, 6.18, 9.99]], "Zn": [[4.19, 1.63, 4.15], [9.93, 8.84, 4.09], [1.3, 9.66, 2.0], [4.05, 4.65, 2.88], [5.93, 9.88, 0.83]]}}, "density": {"method": "The volume that VASP's r²SCAN+rVV10 gave after the learned potential's quench.", "known_error": "It was 4% from the measured density (root mean square) in 45 oxide glasses and dense films.", "g_per_cm3": 6.09}, "thermal_conductivity": {"method": "Calculated by the harmonic theory of Allen and Feldman, in r²SCAN+rVV10 without spin, by our plane-wave PAW DFT code. That relaxed the cell's atoms again at its volume, to 0.003 eV/Å, and found its force constants by perturbation theory, at 500 eV and Γ. They were interpolated to 4×4×4 wavevectors, with the long-ranged forces of the Born charges. A mode's diffusivity sums its couplings to the others by the heat flux, and we gave that sum's delta function a Gaussian's standard deviation of 1.1 meV, which is four spacings of the lower half of the modes. The modes have Bose–Einstein statistics, and the structure is frozen at every temperature. Anharmonicity, the long free paths of sound waves, any electrons' heat and a film's interfaces are left out.", "known_error": "It usually reads low, and it failed its check on films. For about 55 bulk oxide glasses at room temperature, it gave a median 0.8 of the measured value, and 0.65 to 1.1 for eight in ten. About a quarter of those were measured as diffusivities, which we multiplied by our own heat capacities. For 19 oxide and nitride films the median was 0.8 too, but that range was 0.5 to 1.6, and it predicted the changes between one laboratory's films no better than assuming none. In–Zn and In–Ga–Zn oxides read 0.45 to 0.75, and no oxide of Hf or Zr could be checked. Other temperatures are nearly unchecked, and the cold values can be much lower still, as Si₃N₄'s was at 100 K.", "at_300_k_w_per_m_k": 0.704, "along_x_y_and_z_at_300_k_w_per_m_k": [0.687, 0.748, 0.675], "by_temperature_w_per_m_k": {"100 K": 0.405, "150 K": 0.526, "200 K": 0.608, "250 K": 0.664, "300 K": 0.704, "400 K": 0.752, "500 K": 0.779, "600 K": 0.795}}, "dielectric_response": {"method": "Perturbation theory in r²SCAN+rVV10 by our DFT code, on a shifted 2×2×2 mesh, with the ions' part from the harmonic modes at Γ. One soft mode can dominate that part in a cell.", "known_error": "These weren't themselves checked against measurements. In 356 oxide cells both constants were a median 2% above those of a method in VASP, whose static constant erred by about 25% against measured oxides. That one was 1.6 to 1.8 times too high for five of nine films with much La or Zr, and only 0.4 to 0.6 of the four highest measured constants, those of Nb₂O₅, SrTa₂O₆, LaLuO₃ and a bismuth borate.", "electronic_dielectric_constant": 4.01, "static_dielectric_constant": 14.6, "mean_born_charges_e": {"Ge": 3.49, "In": 3.32, "O": -2.02, "Sn": 3.95, "Zn": 2.15}}, "run_times": ["r²SCAN+rVV10 relaxation, perturbation theory with a field and Allen–Feldman sums in our DFT code (98 atoms): 778 s on 16 vCPUs (AMD EPYC)."]}